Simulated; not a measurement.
{"reaction": "Ni(guan)2 → Ni(guan) + guan", "what": "Loss of guan from bis(N,N'-diisopropyl-2-dimethylamidoguanidinato)nickel as a radical, in the gas", "ligands": {"guan": "N,N'-diisopropyl-2-dimethylamidoguanidinato"}, "about": "Each species is calculated as one uncharged molecule in vacuum, in its lowest form found, whatever its form in a real solid, liquid or vapour. Molecules are chosen to fill series, and some have never been made.", "series": ["Loss of guan from M(guan)2 as a radical, in the gas", "Loss of X from NiX2 as a radical, in the gas"], "method": {"program": "The DFT code, in Gaussian basis sets, with all electrons and scalar relativity (X2C).", "structures": "Shapes, conformers and spins were searched with the learned potential OrbMol-v2. The lowest few of each spin were then relaxed in PBE0-D3(BJ), which also gave the harmonic vibrations. That used x2c-TZVPPall on C and H, and the energies' basis on other atoms.", "energies": "Single points on those structures, each with a search for lower electronic states, in x2c-TZVPPall (quadruple zeta from K on) with added diffuse functions, and with no counterpoise correction. Open shells are unrestricted, and so is a singlet where that lowers it. Each species has the spin that is lowest in ωB97M-V, which is the main method. ωB97M(2) is a double hybrid. Its second-order term can fail badly for a partly filled d shell, above all in the first row.", "thermal_terms": "An ideal gas at 1 bar, of rigid rotors with PBE0-D3(BJ)'s unscaled harmonic vibrations. The entropy of modes under about 100 cm⁻¹ is damped by Grimme's formula. Only one conformer counts, so entropies and free energies of floppy molecules are rough. All the methods share these terms, and the spin–orbit shift.", "charges_and_bond_orders": "Intrinsic charges and spin populations come from the DFT code's own form of intrinsic atomic orbitals, and bond orders are Wiberg–Mayer indices in similar orbitals.", "spin_orbit_coupling": "Only degenerate radicals' first-order lowering is counted, from their PBE0 orbitals, or for a free atom from the DFT code's built-in PBE atom."}, "check_against_measurements": "This reaction counts as unchecked, as the check had too few cases like it. On 30 measured transition metals' bond enthalpies (nearly all to F, Cl or methyl, and none of them to Zr or Hf), ωB97M-V is off by a mean of 18 kJ/mol (4.8%), and passes the marks that were set beforehand.", "check_of_the_search": "Of 139 random reactions that were searched again, with 2.5 times the effort and other random starts, 0 of 263 species and 2 of 32 saddles came out over 4 kJ/mol lower. The largest fall in a barrier was 41 kJ/mol (13%). The reaction enthalpies moved by a mean of 0.1 kJ/mol (0.04%). That leaves out 1 whose repeat hadn't ended.", "doubts": ["Some of these results are doubtful; see the notes after them."], "products_less_reactants": {"enthalpy_at_298_K_kJ_per_mol": {"ωB97M-V": 360.0, "PBE0-D3(BJ)": 351.0, "r²SCAN-D4": 367.2, "ωB97M(2)": 386.6}, "agreement": "The 4 values agree on its sign. They span 36 kJ/mol, or 10% of ωB97M-V's.", "its_parts_kJ_per_mol": {"ωB97M-V electronic energy": 373.5, "spin–orbit shift": 0.0, "PBE0-D3(BJ) zero-point energy": -14.5, "heating to 298 K": 1.0}, "PBE0-D3(BJ)_entropy_at_298_K_J_per_mol_K": 254, "ωB97M-V_Gibbs_energy_at_1_bar_kJ_per_mol": {"298 K": 284, "500 K": 233, "700 K": 183}, "D3(BJ)_dispersion's_part_of_PBE0's_value_kJ_per_mol": 39.6}, "the_broken_bond_in_PBE0-D3(BJ)": {"ligand": "guan", "binds": "by 2 of its 2 possible donor atoms", "distances_Å": {"Ni–N": [1.934, 1.934]}, "sum_of_those_bonds'_orders": 0.8, "ligand's_intrinsic_charge_e": -0.46, "ligand's_Bader_charge_e": -0.49, "electronic_energy_to_part_the_unrelaxed_fragments_kJ_per_mol": 459, "their_relaxation_afterwards_kJ_per_mol": {"the rest": -8, "the ligand": -87}}, "ceilings_on_the_rate": {"method": "A rough ceiling, as no path was searched: the equilibrium constant, times the rate at which the two products would rejoin if every collision of hard spheres 5 Å across did so, and at most kT/h. A barrier to rejoining, a change of spin or the need to line up makes the real rate lower, perhaps by powers of ten. It's the forward rate alone, in the high-pressure limit, so a small molecule at a reactor's pressure can be far slower, and a surface far faster. The rates aren't checked against measurements, and an error of 10 kJ/mol changes one 8-fold at 300 °C. The methods share their entropies, whose error can be tenfold too, and isn't in the spread.", "200 °C": {"log10_of_the_rate_per_s": {"ωB97M-V": -16.9, "PBE0-D3(BJ)": -15.9, "r²SCAN-D4": -17.7, "ωB97M(2)": -19.8}, "spread_across_methods_in_powers_of_ten": 3.9, "in_ωB97M-V": {"set_by": "the products' parting", "ΔH_kJ_per_mol": 358, "log10_of_the_prefactor_of_exp(−ΔH/RT)_per_s": 22.7}}, "300 °C": {"log10_of_the_rate_per_s": {"ωB97M-V": -10.0, "PBE0-D3(BJ)": -9.2, "r²SCAN-D4": -10.7, "ωB97M(2)": -12.4}, "spread_across_methods_in_powers_of_ten": 3.2, "in_ωB97M-V": {"set_by": "the products' parting", "ΔH_kJ_per_mol": 357, "log10_of_the_prefactor_of_exp(−ΔH/RT)_per_s": 22.5}}, "400 °C": {"log10_of_the_rate_per_s": {"ωB97M-V": -5.2, "PBE0-D3(BJ)": -4.5, "r²SCAN-D4": -5.8, "ωB97M(2)": -7.3}, "spread_across_methods_in_powers_of_ten": 2.8, "in_ωB97M-V": {"set_by": "the products' parting", "ΔH_kJ_per_mol": 356, "log10_of_the_prefactor_of_exp(−ΔH/RT)_per_s": 22.4}}}, "species": [{"species": "Ni(guan)2", "name": "bis(N,N'-diisopropyl-2-dimethylamidoguanidinato)nickel", "formula": "C18H40N6Ni", "spin": "singlet", "⟨S²⟩_in_ωB97M-V": 0.065, "spins_tried": ["singlet", "triplet"], "electronic_energies_of_other_low_spins_over_this_one_kJ_per_mol": {"triplet": {"ωB97M-V": 15.2, "PBE0-D3(BJ)": 12.6, "r²SCAN-D4": 23.5, "ωB97M(2)": 66.2}}, "starts_relaxed": {"by the learned potential": 138, "by DFT, until clearly higher": 4}, "in_PBE0-D3(BJ)": {"bonds_to_the_centre": [{"ligand": "guan", "count": 2, "binds": "by 2 of its 2 possible donor atoms", "distances_Å": {"Ni–N": [1.934, 1.934]}, "sum_of_those_bonds'_orders": 0.8, "ligand's_intrinsic_charge_e": -0.46}], "angles_degrees": {"N–Ni–N": [69, 111, 175]}, "centre's_charge_e": {"intrinsic": 0.91, "Bader": 0.96}, "centre's_intrinsic_spin_population": 0.0, "dipole_moment_D": 0.0, "highest_filled_level_eV": -5.24, "orbital_gap_eV": 5.0, "zero_point_energy_kJ_per_mol": 1526.4, "entropy_at_298_K_J_per_mol_K": 802, "strongest_harmonic_infrared_bands_[cm⁻¹,km/mol]": [[1084, 254], [1565, 977], [1593, 866], [3007, 338], [3045, 252]], "atoms_Å": "Ni 0.000 0.000 0.000; C -0.702 -3.237 -0.258; C -0.821 -2.537 -1.606; C -2.247 -2.590 -2.134; N -0.328 -1.175 -1.500; C 0.825 -0.807 -2.045; N 1.306 -1.278 -3.241; C 2.713 -1.434 -3.482; C 0.429 -1.642 -4.320; N 1.450 0.078 -1.279; C 2.213 1.175 -1.848; C 3.624 1.244 -1.282; C 1.468 2.487 -1.641; H -1.082 -4.261 -0.311; H 0.341 -3.271 0.062; H -1.264 -2.692 0.503; H -0.182 -3.081 -2.312; H -2.599 -3.622 -2.196; H -2.923 -2.041 -1.480; H -2.321 -2.145 -3.127; H 2.917 -2.448 -3.846; H 3.093 -0.726 -4.229; H 3.259 -1.288 -2.554; H 0.742 -1.134 -5.239; H 0.429 -2.721 -4.516; H -0.585 -1.329 -4.085; H 2.294 1.014 -2.929; H 4.176 2.081 -1.717; H 3.601 1.379 -0.201; H 4.180 0.328 -1.485; H 2.032 3.329 -2.050; H 0.494 2.453 -2.133; H 1.294 2.662 -0.578; C 2.421 -0.115 2.271; C 1.548 1.119 2.457; C 2.346 2.398 2.250; N 0.394 1.047 1.578; C -0.824 0.806 2.046; N -1.305 1.277 3.242; C -0.893 2.544 3.779; C -2.250 0.529 4.025; N -1.515 0.050 1.202; C -2.940 0.242 0.997; C -3.722 -1.052 1.166; C -3.188 0.864 -0.372; H 1.858 -1.019 2.513; H 3.303 -0.075 2.914; H 2.745 -0.197 1.232; H 1.191 1.111 3.494; H 3.212 2.427 2.915; H 2.704 2.469 1.224; H 1.738 3.283 2.445; H -1.774 3.144 4.033; H -0.315 3.083 3.033; H -0.285 2.438 4.685; H -1.885 0.434 5.054; H -2.358 -0.468 3.608; H -3.237 1.005 4.061; H -3.303 0.954 1.748; H -3.596 -1.465 2.168; H -4.788 -0.886 0.999; H -3.382 -1.806 0.458; H -2.777 0.228 -1.157; H -2.694 1.836 -0.442; H -4.256 1.004 -0.553"}}, {"species": "Ni(guan)", "name": "(N,N'-diisopropyl-2-dimethylamidoguanidinato)nickel", "formula": "C9H20N3Ni", "spin": "doublet", "⟨S²⟩_in_ωB97M-V": 0.791, "spins_tried": ["doublet", "quartet"], "starts_relaxed": {"by the learned potential": 50, "by DFT, until clearly higher": 3}, "in_PBE0-D3(BJ)": {"bonds_to_the_centre": [{"ligand": "guan", "count": 1, "binds": "by 2 of its 2 possible donor atoms", "distances_Å": {"Ni–N": [1.953, 1.953]}, "sum_of_those_bonds'_orders": 0.81, "ligand's_intrinsic_charge_e": -0.54}], "angles_degrees": {"N–Ni–N": [70]}, "centre's_charge_e": {"intrinsic": 0.54, "Bader": 0.54}, "centre's_intrinsic_spin_population": 0.89, "dipole_moment_D": 0.96, "highest_filled_level_eV": -4.63, "orbital_gap_eV": 3.22, "zero_point_energy_kJ_per_mol": 759.4, "entropy_at_298_K_J_per_mol_K": 543, "strongest_harmonic_infrared_bands_[cm⁻¹,km/mol]": [[1496, 115], [1514, 560], [1575, 310], [3004, 167], [3118, 162]], "atoms_Å": "Ni 0.000 0.000 0.000; C -0.504 2.232 3.044; C 0.302 2.560 1.793; C 1.767 2.213 1.991; N -0.171 1.842 0.627; C -1.448 1.817 0.236; N -2.316 2.875 0.375; C -1.853 4.234 0.397; C -3.688 2.672 0.759; N -1.810 0.661 -0.317; C -2.811 0.550 -1.353; C -2.142 0.390 -2.712; C -3.735 -0.622 -1.065; H -1.553 2.508 2.926; H -0.110 2.762 3.915; H -0.460 1.158 3.243; H 0.250 3.644 1.632; H 1.872 1.143 2.192; H 2.341 2.448 1.093; H 2.192 2.762 2.833; H -2.556 4.862 -0.159; H -1.771 4.642 1.414; H -0.882 4.299 -0.088; H -3.888 3.167 1.718; H -4.387 3.080 0.020; H -3.882 1.609 0.878; H -3.411 1.467 -1.391; H -2.881 0.304 -3.513; H -1.523 -0.511 -2.719; H -1.495 1.243 -2.925; H -4.248 -0.496 -0.110; H -3.154 -1.546 -1.007; H -4.486 -0.739 -1.849"}}, {"species": "guan", "name": "the neutral radical of the N,N'-diisopropyl-2-dimethylamidoguanidinato ligand", "formula": "C9H20N3", "smiles": "CC(C)[N]C(=NC(C)C)N(C)C", "spin": "doublet", "⟨S²⟩_in_ωB97M-V": 0.786}], "notes_on_the_results": {"doubts": ["In ωB97M-V the triplet of Ni(guan)2 is only 15 kJ/mol higher, which is too little to be sure of its spin."]}, "run_times": ["search over shapes, conformers and spins, with the learned potential OrbMol-v2, 3 runs (32 to 65 atoms): 202 to 2,140 s each on 4 vCPUs (AMD EPYC).", "PBE0-D3(BJ) relaxations and vibrations, in the DFT code (65 atoms): 7,556 s on 32 vCPUs (AMD EPYC).", "single points in four functionals, with PBE0's charges and bond orders, in the DFT code, 2 runs (65 atoms): 1,236 to 4,156 s each on 32 vCPUs (AMD EPYC, Intel Xeon).", "PBE0-D3(BJ) relaxations and vibrations, in the DFT code, 2 runs (32 to 33 atoms): 231 to 1,117 s each on 16 vCPUs (AMD EPYC).", "single points in four functionals, with PBE0's charges and bond orders, in the DFT code, 2 runs (32 to 33 atoms): 90 to 463 s each on 16 vCPUs (AMD EPYC).", "PBE0-D3(BJ) single points of the two unrelaxed fragments, in the DFT code (33 atoms): 94 s on 16 vCPUs (AMD EPYC)."]}